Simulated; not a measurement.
{"material": "amorphous Si₇₃Al₂₇ oxynitride with 58% N", "nominal_atomic_percent": {"Al": 11.04, "N": 34.29, "O": 24.83, "Si": 29.85}, "how_its_cells_were_made": "The learned potential PET-MAD-S 1.6 cooled 6 melts of about 100 atoms (starting temperature 3700 to 4400 K) at 82 to 96 K/ps, with its pressure corrected to DFT's, to 45% of their starting temperature, and then to 300 K in a few ps. VASP, in r²SCAN+rVV10 without spin, then relaxed each glass's atoms and volume at 0 K. Springs kept the hot anions from pairing. So fast a quench leaves more disorder than a real glass has, and the composition may really crystallise or unmix.", "cell": "Number 3 of 6. One cell's values scatter about the glass's.", "atoms_in_the_cell": {"Al": 11, "N": 33, "O": 25, "Si": 29}, "structure": {"method": "A learned potential's quench, last relaxed in r²SCAN+rVV10 by our DFT code.", "cubic_cell_side_angstrom": 10.408, "positions_angstrom": {"Al": [[3.17, 7.99, 7.46], [2.2, 3.98, 0.45], [10.4, 5.67, 5.62], [2.41, 7.26, 4.35], [3.76, 9.18, 10.05], [0.47, 5.61, 2.82], [6.66, 7.48, 9.67], [3.65, 1.46, 1.85], [8.3, 2.16, 3.05], [2.17, 9.07, 1.75], [8.4, 3.48, 5.99]], "N": [[8.57, 8.7, 3.07], [5.49, 8.75, 9.74], [9.86, 2.26, 5.86], [2.47, 5.02, 9.32], [1.55, 7.45, 8.01], [2.16, 7.97, 0.25], [3.83, 10.0, 1.37], [9.55, 5.6, 1.58], [3.27, 7.77, 2.67], [1.33, 5.03, 6.72], [10.26, 6.14, 9.22], [8.32, 4.55, 9.67], [6.19, 8.51, 2.57], [1.97, 5.37, 1.78], [4.65, 9.88, 4.09], [10.11, 1.9, 3.27], [1.99, 3.05, 4.88], [7.35, 6.84, 8.11], [2.97, 8.31, 5.69], [0.68, 9.5, 2.56], [6.87, 4.5, 1.63], [2.3, 1.17, 3.04], [9.19, 1.22, 9.47], [3.11, 0.8, 5.96], [7.7, 3.46, 4.2], [3.69, 9.75, 8.2], [3.64, 2.77, 0.61], [7.01, 0.79, 3.06], [8.92, 5.16, 6.64], [0.42, 3.56, 0.09], [6.44, 2.24, 10.17], [0.46, 7.1, 4.16], [6.72, 0.29, 8.28]], "O": [[5.68, 8.62, 6.91], [3.13, 5.77, 4.7], [10.15, 10.25, 7.32], [7.35, 2.7, 7.14], [7.58, 10.18, 0.64], [3.98, 4.01, 6.31], [4.51, 1.98, 3.63], [0.59, 1.07, 0.94], [5.09, 4.31, 9.25], [5.58, 6.09, 5.99], [1.6, 0.58, 8.89], [8.58, 2.58, 1.19], [2.14, 2.56, 7.56], [10.24, 9.85, 4.93], [4.22, 6.73, 8.2], [7.39, 7.71, 5.31], [5.77, 1.17, 5.73], [7.52, 7.07, 0.64], [10.4, 4.5, 4.21], [8.04, 0.34, 5.94], [7.44, 6.16, 3.25], [10.28, 9.08, 9.63], [5.24, 4.68, 3.91], [4.29, 6.24, 0.44], [4.25, 1.75, 8.56]], "Si": [[4.56, 8.96, 2.63], [6.53, 7.24, 6.63], [10.18, 8.73, 3.74], [4.78, 2.74, 9.73], [2.94, 6.64, 1.29], [6.72, 4.48, 3.36], [8.56, 5.62, 8.23], [9.98, 2.15, 0.28], [7.4, 9.74, 2.2], [0.82, 7.78, 9.47], [4.04, 5.57, 9.31], [9.64, 0.55, 5.97], [2.96, 1.76, 4.47], [5.69, 0.89, 4.14], [7.91, 5.89, 1.61], [3.64, 9.74, 5.4], [2.88, 1.08, 7.84], [1.39, 5.75, 8.23], [2.35, 3.7, 6.45], [5.45, 9.55, 8.26], [0.74, 0.81, 2.56], [9.87, 4.94, 0.04], [0.03, 0.13, 8.85], [4.47, 5.15, 5.26], [0.32, 2.86, 4.54], [7.47, 0.85, 9.75], [7.38, 3.52, 0.32], [6.97, 1.19, 6.82], [7.3, 7.78, 3.71]]}}, "density": {"method": "The volume that VASP's r²SCAN+rVV10 gave after the learned potential's quench.", "known_error": "It was 4% from the measured density (root mean square) in 45 oxide glasses and dense films.", "g_per_cm3": 2.91}, "thermal_conductivity": {"method": "Calculated by the harmonic theory of Allen and Feldman, in r²SCAN+rVV10 without spin, by our plane-wave PAW DFT code. That relaxed the cell's atoms again at its volume, to 0.003 eV/Å, and found its force constants by perturbation theory, at 500 eV and Γ. They were interpolated to 4×4×4 wavevectors, with the long-ranged forces of the Born charges. A mode's diffusivity sums its couplings to the others by the heat flux, and we gave that sum's delta function a Gaussian's standard deviation of 1.7 meV, which is four spacings of the lower half of the modes. The modes have Bose–Einstein statistics, and the structure is frozen at every temperature. Anharmonicity, the long free paths of sound waves, any electrons' heat and a film's interfaces are left out.", "known_error": "It usually reads low, and it failed its check on films. For about 55 bulk oxide glasses at room temperature, it gave a median 0.8 of the measured value, and 0.65 to 1.1 for eight in ten. About a quarter of those were measured as diffusivities, which we multiplied by our own heat capacities. For 19 oxide and nitride films the median was 0.8 too, but that range was 0.5 to 1.6, and it predicted the changes between one laboratory's films no better than assuming none. In–Zn and In–Ga–Zn oxides read 0.45 to 0.75, and no oxide of Hf or Zr could be checked. Other temperatures are nearly unchecked, and the cold values can be much lower still, as Si₃N₄'s was at 100 K.", "cautions": ["Some of these results are doubtful; see the notes after them."], "at_300_k_w_per_m_k": 1.24, "along_x_y_and_z_at_300_k_w_per_m_k": [1.22, 1.2, 1.31], "by_temperature_w_per_m_k": {"100 K": 0.481, "150 K": 0.761, "200 K": 0.971, "250 K": 1.13, "300 K": 1.24, "400 K": 1.4, "500 K": 1.5, "600 K": 1.56}, "notes_on_the_results": {"cautions": ["In this cell, halving or doubling the Gaussian changes the value at 100 K by 13%."]}}, "dielectric_response": {"method": "Perturbation theory in r²SCAN+rVV10 by our DFT code, on a shifted 2×2×2 mesh, with the ions' part from the harmonic modes at Γ. One soft mode can dominate that part in a cell.", "known_error": "These weren't themselves checked against measurements. In 356 oxide cells both constants were a median 2% above those of a method in VASP, whose static constant erred by about 25% against measured oxides. That one was 1.6 to 1.8 times too high for five of nine films with much La or Zr, and only 0.4 to 0.6 of the four highest measured constants, those of Nb₂O₅, SrTa₂O₆, LaLuO₃ and a bismuth borate.", "electronic_dielectric_constant": 3.4, "static_dielectric_constant": 7.4, "mean_born_charges_e": {"Al": 2.66, "N": -2.27, "O": -1.94, "Si": 3.25}}, "run_times": ["r²SCAN+rVV10 relaxation, perturbation theory with a field and Allen–Feldman sums in our DFT code (98 atoms): 348 s on 16 vCPUs (AMD EPYC)."]}